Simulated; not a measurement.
{"formula": "RhRuS4", "space_group": "P2_1/c", "property": "Mössbauer parameters", "of": {"nucleus": "99Ru"}, "method": {"name": "r²SCAN", "program": "dft", "known_error": "In our tests its isomer shifts missed 11 measured ones by 0.06 mm/s on average, of a range of 1.9."}, "notes": ["The parameters are for atoms at rest. Velocities are for the γ ray of 89.4 keV. The coupling is eQVzz, for the excited level's tabulated quadrupole moment Q of +231 mb (Stone, IAEA, INDC(NDS)-0833, 2021).", "The hyperfine field rests on the calculated magnetic order, leaves out its orbital and dipolar parts, which can be as large, and isn't given as a value. In our tests on two oxides, with parallel spins, it was 0.9 and 2.9 times the measured one.", "The isomer shift is against Ru metal, from the density at the nucleus by a straight line that is fitted to the measured shifts of 11 sites. Four of those are complex ions, which we calculated in salts of our own choice. We haven't compared this nucleus's calculated couplings with measured ones.", "The gradients are those of the magnetic state, whose order, uneven filling of the orbitals or slight distortion can give a site a gradient or an asymmetry that the structure's symmetry forbids."], "caution": "The crystal's structure or ground state is in some doubt; see the notes after the results.", "structure": {"cell": {"a": 5.652, "b": 5.678, "c": 5.703, "beta": 89.45}, "sites": [["Rh", "2a", 0, 0, 0], ["Ru", "2d", 0.5, 0, 0.5], ["S", "4e", 0.1148, 0.109, 0.393], ["S", "4e", 0.3913, 0.6159, 0.3844]], "relaxed_in": "r²SCAN", "starting_structure": "a calculated one from the Materials Project"}, "values": {"sites": {"Ru": {"isomer_shift_mm_per_s": -0.45, "quadrupole_coupling_mm_per_s": -0.3, "Vzz_1e21_V_per_m2": -3.91, "asymmetry": 0.24, "Vzz_axis": "at 49° to its shortest bond (to S)", "contact_hyperfine_field_T": null}}}, "ground_state": {"method": "r²SCAN", "program": "dft", "energy_above_hull_meV_per_atom": 53, "magnetic_order": "antiferromagnetic"}, "notes_on_the_results": {"notes": ["At Ru the calculation gives a contact hyperfine field of zero.", "By Löwdin's projections, Ru's d orbitals hold 7.31 electrons, and dxy + dx²−y² − (dxz + dyz)/2 − dz² is −0.16, with z along the axis of Vzz. These counts move charge from anions to cations, so they compare only between sites with like neighbours, and to about 0.03 electron. A positive imbalance makes Vzz more positive, but uneven p orbitals, which aren't counted, often outweigh it.", "The remaining notes are on the crystal's structure and ground state.", "DFT often gives a metal weak moments that the real one lacks, so this one's may not be real.", "The ground state leaves out spin–orbit coupling, which is strong on Rh, and can change or remove the moments, and with them the order and any gap."]}, "run_times": {"this_property": ["r²SCAN single point with electric field gradients, 2 runs (24 atoms, spin-polarised): 53 s (252 k-points) and 91 s (504 k-points) on 16 vCPUs (AMD EPYC).", "r²SCAN single point (24 atoms, 252 k-points, spin-polarised): 63 s on 16 vCPUs (AMD EPYC).", "Together these used 55 vCPU-minutes."]}}